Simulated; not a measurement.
{"formula": "CuMgMn3O8", "space_group": "C2/m", "property": "electric field gradients and quadrupole couplings", "method": {"name": "r²SCAN+U (U = 3 eV on Cu and 1.7 eV on Mn)", "program": "dft", "known_error": "In our tests on 74 crystals, none a known magnet or with a U, 83 quadrupole couplings lay typically 10% from the measured ones, but small ones can be far off, and in four salts with nearly degenerate d orbitals Fe's Mössbauer splittings were mostly 1.6 to 3 times too large."}, "notes": ["The gradients are for atoms at rest. Vzz is the tensor's principal value of largest size. A coupling is the size of eQVzz/h, for the isotope's tabulated quadrupole moment Q (Stone, IAEA, INDC(NDS)-0833, 2021). A site's number counts its element's sites in the structure's order.", "The gradients are those of the magnetic state, whose order, uneven filling of the orbitals or slight distortion can give a site a gradient or an asymmetry that the structure's symmetry forbids. Where it makes a site's atoms differ, the largest is given. An NQR line leaves out the hyperfine field of that order, which would split it.", "The remaining notes are on the crystal's structure and ground state.", "In our tests on ten oxides and oxychlorides of divalent Cu, the gap in r²SCAN with a U missed measured ones by 0.4 eV on average, and was from 1.0 too narrow to 0.4 too wide.", "r²SCAN+U can choose the wrong magnetic order, or give one to a crystal that really has none.", "Where Cu is beyond divalent, the gap and the moments can be false: r²SCAN with a U gave both to LaCuO₃, whose films are paramagnetic metals (Wang et al., arXiv:2504.07369, 2025)."], "caution": "Some of these results are doubtful; see the notes after them.", "values": {"sites": {"Cu": {"Vzz_1e21_V_per_m2": -1.96, "asymmetry": 0.75, "Vzz_axis": "towards a neighbouring O", "isotope": "63Cu", "quadrupole_coupling_size_MHz": 10.5, "highest_NQR_line_MHz": 5.7}, "Mg": {"Vzz_1e21_V_per_m2": -1.45, "asymmetry": 0.04, "isotope": "25Mg", "quadrupole_coupling_size_MHz": 6.97, "highest_NQR_line_MHz": 2.09}, "Mn1": {"Vzz_1e21_V_per_m2": -2.1, "asymmetry": 0.03, "isotope": "55Mn", "quadrupole_coupling_size_MHz": 16.7, "highest_NQR_line_MHz": 5.02}, "Mn2": {"Vzz_1e21_V_per_m2": -2.32, "asymmetry": 0.87, "isotope": "55Mn", "quadrupole_coupling_size_MHz": 18.5, "highest_NQR_line_MHz": 5.0}, "O1": {"Vzz_1e21_V_per_m2": -3.33, "asymmetry": 0.02, "isotope": "17O", "quadrupole_coupling_size_MHz": 2.06, "highest_NQR_line_MHz": 0.619}, "O2": {"Vzz_1e21_V_per_m2": -4.08, "asymmetry": 0.93, "isotope": "17O", "quadrupole_coupling_size_MHz": 2.53, "highest_NQR_line_MHz": 0.675}, "O3": {"Vzz_1e21_V_per_m2": -3.19, "asymmetry": 0.57, "isotope": "17O", "quadrupole_coupling_size_MHz": 1.97, "highest_NQR_line_MHz": 0.561}}}, "structure": {"cell": {"a": 10.254, "b": 5.716, "c": 5.674, "beta": 122.14}, "sites": [["Cu", "2a", 0, 0, 0], ["Mg", "2b", 0, 0.5, 0], ["Mn", "2c", 0, 0, 0.5], ["Mn", "4e", 0.25, 0.25, 0], ["O", "4i", 0.2322, 0, 0.2027], ["O", "4i", 0.2648, 0, 0.7956], ["O", "8j", 0.0298, 0.2321, 0.7756]], "relaxed_in": "r²SCAN+U (U = 3 eV on Cu and 1.7 eV on Mn)", "starting_structure": "a calculated one from the Materials Project"}, "ground_state": {"method": "r²SCAN+U", "program": "dft", "energy_above_hull_meV_per_atom": 113, "magnetic_order": "ferrimagnetic"}, "notes_on_the_results": {"notes": ["By Löwdin's projections, Cu's d orbitals hold 9.11 electrons, and dxy + dx²−y² − (dxz + dyz)/2 − dz² is −0.04, with z along the axis of Vzz. These counts move charge from anions to cations, so they compare only between sites with like neighbours, and to about 0.03 electron. A positive imbalance makes Vzz more positive, but uneven p orbitals, which aren't counted, often outweigh it.", "Where the asymmetry is near 1, Vzz's sign and axis say little.", "The remaining notes are on the crystal's structure and ground state.", "Another structure of this formula, one from the Materials Project in space group C2/m too but with its atoms arranged differently, lies 56 meV per atom below the crystal.", "The electrons with a U may settle in several states, and this is the lowest that a search found in this cell."]}, "run_times": {"this_property": ["r²SCAN+U single point with electric field gradients (13 atoms, 300 k-points, spin-polarised): 31 s on 16 vCPUs (Intel Xeon).", "r²SCAN+U single point (13 atoms, 300 k-points, spin-polarised): 50 s on 16 vCPUs (Intel Xeon).", "Together these used 22 vCPU-minutes."]}}